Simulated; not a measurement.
{"formula": "C11H8N2", "space_group": "Cc", "property": "relaxed structure and formation energy", "method": {"name": "r²SCAN+rVV10", "program": "dft", "known_error": "On molecular and organic crystals with hydrogen in our tests, none with a Hubbard U, it put 14 formation energies 0.1 eV per atom below their measured enthalpies, and made volumes 5% too small, on average. Its competing phases and elements may have used any of our builds. Put on one zero, their energies agreed within 0.13 meV per atom in nine of ten, but about one magnetic run in fifty ended in another state."}, "notes": ["The hull is built from a list of measured and predicted phases of these elements, in the same method. Most of those were relaxed by a learned potential and then loosely by DFT, which in a few left the potential's cell as it was.", "The formation energy leaves out zero-point energy, which matters with so much hydrogen, and in our tests those of compounds rich in N–H bonds lay 0.06 to 0.19 eV per atom below their measured enthalpies.", "The cohesive energy is relative to free atoms, and not to free molecules.", "An organic compound can lie far above the hull and still keep, since its bonds change only over high barriers.", "The groups are judged by their atoms' distances, and leave out bonds to metals.", "A label such as C1 counts that element's sites, in the structure's order.", "The formation energy is relative to graphite, H₂ molecules and N₂ molecules.", "Our list of phases has no other structure of this formula, so none was compared.", "In a crystal of molecules, the gap in r²SCAN+rVV10 was typically 35 to 45% narrower than by G₀W₀ in our tests."], "structure": {"cell": {"a": 18.427, "b": 3.786, "c": 11.984, "beta": 111.15}, "sites": [["C", "4a", 0, 0.0675, 0], ["C", "4a", 0.0351, 0.075, 0.127], ["C", "4a", 0.107, 0.3128, 0.9797], ["C", "4a", 0.1096, 0.2113, 0.1802], ["C", "4a", 0.1457, 0.3305, 0.1036], ["C", "4a", 0.2929, 0.0809, 0.9814], ["C", "4a", 0.2982, 0.1676, 0.8708], ["C", "4a", 0.3524, 0.1586, 0.0887], ["C", "4a", 0.3641, 0.3314, 0.8655], ["C", "4a", 0.4185, 0.3245, 0.0833], ["C", "4a", 0.4249, 0.409, 0.972], ["H", "4a", 0.1357, 0.4048, 0.9203], ["H", "4a", 0.1386, 0.2209, 0.2766], ["H", "4a", 0.2042, 0.4368, 0.1389], ["H", "4a", 0.2416, 0.054, 0.4836], ["H", "4a", 0.2506, 0.1014, 0.7889], ["H", "4a", 0.3479, 0.0889, 0.1736], ["H", "4a", 0.3687, 0.398, 0.7804], ["H", "4a", 0.4984, 0.3832, 0.266], ["N", "4a", 0.0352, 0.1845, 0.9273], ["N", "4a", 0.485, 0.4302, 0.1753]], "relaxed_in": "r²SCAN+rVV10", "before_relaxation": {"source": "a measured one from the Crystallography Open Database", "space_group": "Cc", "cell": {"a": 18.572, "b": 3.904, "c": 12.116, "beta": 111.29}, "sites": [["C", "4a", 0, 0.0633, 0], ["C", "4a", 0.0336, 0.0767, 0.1251], ["C", "4a", 0.1044, 0.3121, 0.9798], ["C", "4a", 0.1071, 0.2186, 0.1785], ["C", "4a", 0.1422, 0.3395, 0.1021], ["C", "4a", 0.2948, 0.08, 0.9805], ["C", "4a", 0.3007, 0.1571, 0.8714], ["C", "4a", 0.3533, 0.1639, 0.0866], ["C", "4a", 0.3653, 0.3188, 0.8662], ["C", "4a", 0.4184, 0.3253, 0.0809], ["C", "4a", 0.4252, 0.3998, 0.9718], ["H", "4a", 0.1304, 0.3934, 0.9309], ["H", "4a", 0.1309, 0.2339, 0.2614], ["H", "4a", 0.1918, 0.4371, 0.1316], ["H", "4a", 0.25, 0.0316, 0.4827], ["H", "4a", 0.2602, 0.0999, 0.8007], ["H", "4a", 0.3479, 0.1138, 0.1598], ["H", "4a", 0.3702, 0.3746, 0.7925], ["H", "4a", 0.4931, 0.4113, 0.2485], ["N", "4a", 0.0341, 0.1769, 0.9276], ["N", "4a", 0.4843, 0.4378, 0.1735]]}}, "values": {"formation_energy_eV_per_atom": 0.001, "energy_above_hull_meV_per_atom": 171, "cohesive_energy_eV_per_atom": 5.38, "band_gap_eV": 2.75, "gap_is_direct": false, "least_direct_gap_eV": 2.99, "density_g_per_cm3": 1.43, "volume_Å3_per_atom": 9.28, "magnetic_order": "none", "covalent_groups_of_non_metals_per_formula_unit": {"C11H8N2": 1}, "dimensions_of_bonding": 0, "is_polar": true, "nearest_neighbours_Å": {"H–N": 1.04, "C–H": 1.08, "C–N": 1.33, "C–C": 1.38}, "neighbours": {"C1, C2 and C10": "1 N at 1.34 to 1.38 Å and 2 C at 1.39 to 1.43 Å", "C3": "1 H at 1.09 Å, 1 N at 1.33 Å and 1 C at 1.40 Å (N–C–C 124°)", "C4, C5, C6, C7, C8 and C9": "1 H at 1.08 Å and 2 C at 1.38 to 1.40 Å (C–C–C 117 to 122°)", "C11": "3 C (1 at 1.39, 1 at 1.42 and 1 at 1.43 Å)", "H1, H2, H3, H4, H5, H6 and H7": "1 C at 1.08 to 1.09 Å", "H8": "1 N at 1.04 Å, facing 1 N at 1.82 Å (N–H···N 172°)", "N1": "2 C at 1.33 and 1.34 Å (117° apart)", "N2": "1 H at 1.04 Å and 2 C at 1.37 and 1.38 Å (C–N–C 109°)"}, "lowest_mixture_of_other_formulas": [{"formula": "C", "share_of_atoms": 0.5}, {"formula": "NH3", "space_group": "P2_13", "share_of_atoms": 0.381, "formation_energy_eV_per_atom": -0.365, "structure_is_from": "the Materials Project"}, {"formula": "CH4", "space_group": "I-43m", "share_of_atoms": 0.119, "formation_energy_eV_per_atom": -0.258, "structure_is_from": "the Materials Project"}], "energy_above_that_mixture_meV_per_atom": 171}, "measured": ["Measured at 150 K: a = 18.572 Å, b = 3.904 Å, c = 12.116 Å and β = 111.29° (Yan et al., The Journal of organic chemistry, 2017; COD 4032458). The relaxed volume is 4.7% smaller. In the measured cell, the relaxed fractional coordinates put every atom but H within 0.07 Å of its measured place, and every H within 0.22 Å. A measured place of H is often rough, above all where it was found with X-rays, which hardly see H and put it too near the atom that it is bonded to.", "Measured: volume 9.74 Å³/atom (150 K, diffraction)."], "notes_on_the_results": {"notes": ["DFT reaches this structure both by itself and after a learned potential has taken the relaxation's first steps. No distortion of lower symmetry was looked for, except any that an order of spins or orbitals brings, so the crystal may be unstable against one.", "The strongest bonds, judged by their lengths, form separate C₁₁H₈N₂ groups, and the shortest contact between those is H–N at 1.82 Å. Between atoms other than H it is N–N at 2.85 Å.", "No moments survive from a start with parallel spins.", "The band gap is indirect, from Γ to the zone-boundary point k = (0.5, 0.5, 0). The least direct gap lies at the zone-boundary point k = (1, 0, 0). Here k is in the reciprocal axes of the conventional cell."]}, "run_times": {"relaxation_and_ground_state": ["The learned potential PET-MAD, first guess at the structure, which DFT may not use (42 atoms): 27 s on 4 vCPUs (AMD EPYC).", "r²SCAN+rVV10 single point, 2 runs (42 atoms, spin-polarised): 16 s (36 k-points) and 24 s (24 k-points) on 16 vCPUs (Intel Xeon).", "r²SCAN+rVV10 relaxation, 5 runs (42 atoms): from 14 s (36 k-points, 2 steps) to 29 s (24 k-points, 8 steps) on 16 vCPUs (Intel Xeon), summing to 1.8 min.", "r²SCAN+rVV10 single point with band energies, 2 runs (42 atoms, 36 k-points): 11 s (bands at 17 k-points) and 25 s (bands at 63 k-points) on 16 vCPUs (Intel Xeon).", "Together these used 51 vCPU-minutes."]}}